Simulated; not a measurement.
{"formula": "AgSb(PO4)2", "space_group": "P-3", "property": "dielectric response", "method": {"name": "r²SCAN perturbation theory, at 0 K", "program": "dft"}, "notes": ["The indices and the reflectance, at normal incidence, hold well below the gap and above the vibrations, and the polarisability is by Clausius and Mossotti's relation. A single permittivity is a mean over directions, and the single index and the reflectance follow from the mean electronic permittivity. The principal indices are listed lowest first, and the birefringence is their spread.", "Tensors have x along a and y in the plane of a and b, and a Born tensor is that of the atom at its site's listed position, with a row for each direction of the field. An element's sites are numbered in the structure's order.", "The listed frequencies are harmonic, at Γ and transverse, with each degenerate set given once, and a negative one is imaginary. Stability away from Γ wasn't calculated.", "The values leave out spin–orbit coupling.", "The remaining notes are on the crystal's structure and ground state.", "r²SCAN puts Cu's and Ag's filled d levels too high, so such a compound's gap is typically 0.8 to 1.5 eV too narrow, and can close.", "With spin–orbit coupling a gap in r²SCAN is usually too narrow, so it needn't be nearer the real one than the gap without."], "caution": "Some of these results are doubtful; see the notes after them.", "structure": {"cell": {"a": 4.737, "c": 7.79}, "sites": [["Ag", "1a", 0, 0, 0], ["Sb", "1b", 0, 0, 0.5], ["P", "2d", "1/3", "2/3", 0.2721], ["O", "2d", "1/3", "2/3", 0.0821], ["O", "6g", 0.0422, 0.3488, 0.348]], "relaxed_in": "r²SCAN", "starting_structure": "a calculated one from the Alexandria database"}, "values": {"static_permittivity": null, "electronic_permittivity": 3.11, "ionic_permittivity": null, "refractive_index": 1.76, "principal_refractive_indices": [1.753, 1.753, 1.788], "birefringence": 0.035, "reflectance_below_the_gap": 0.076, "electronic_polarisability_Å3_per_formula_unit": 14.9, "static_permittivity_tensor": null, "electronic_permittivity_tensor": [[3.07, 0, 0], [0, 3.07, 0], [0, 0, 3.2]], "born_charges_e": [{"site": "Ag", "mean": 1.48, "tensor": [[1.54, 0, 0], [0, 1.54, 0], [0, 0, 1.38]]}, {"site": "Sb", "mean": 4.9, "tensor": [[5.1, 0.69, 0], [-0.69, 5.1, 0], [0, 0, 4.49]]}, {"site": "P", "mean": 3.72, "tensor": [[3.72, -0.74, 0], [0.74, 3.72, 0], [0, 0, 3.73]]}, {"site": "O1", "mean": -1.54, "tensor": [[-1.28, 0.08, 0], [-0.08, -1.28, 0], [0, 0, -2.05]]}, {"site": "O2", "mean": -1.79, "tensor": [[-1.2, -0.14, 0.08], [-0.35, -2.64, 0.82], [0.14, 0.75, -1.54]]}], "infrared_active_frequencies_cm-1": [-44, 71, 118, 267, 268, 414, 453, 498, 625, 961, 997, 1192], "permittivity_that_each_adds": null, "other_optical_frequencies_cm-1": [126, 228, 246, 401, 429, 516, 621, 918, 1014, 1264], "highest_polar_longitudinal_frequency_cm-1": 1264}, "ground_state": {"method": "r²SCAN", "program": "dft", "energy_above_hull_meV_per_atom": 28, "magnetic_order": "none"}, "notes_on_the_results": {"notes": ["The static permittivity is too unsure to count as a result. A vibration at Γ is imaginary, at 44i cm⁻¹, so in r²SCAN the crystal would distort, unless zero-point motion or heat holds it. The ions' response holds only at a minimum. From the electrons and the real vibrations alone, the static permittivity would be 6.96 in the plane of a and b and 7.96 along c, with a mean of 7.30. That leaves out a polar vibration that came out imaginary or at zero, so a real crystal's value may be far higher for a field along that vibration's dipole.", "The lowest optical vibration's kinetic energy is 72% Ag and 14% O, and the highest one's 57% O and 43% P.", "The structure's symmetry forbids piezoelectricity."], "on_the_method": {"known_error": "In our tests against measurements, in r²SCAN, electronic permittivities under 5, in transition metals' compounds, were typically 10% off (4 crystals)."}}, "run_times": {"this_property": ["r²SCAN DFPT Γ-point phonons, permittivity and Born charges with their ground state (12 atoms, 150 k-points, further k-points of its own for the field's response): 29 s on 16 vCPUs (AMD EPYC)."]}}